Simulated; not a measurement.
{"formula": "NaBi5Ta4O18", "space_group": "Cm", "property": "Bader charges", "method": {"name": "r²SCAN, with Bader's analysis of the density", "program": "our DFT code", "known_error": "In our tests on over 100 crystals, our DFT code's and VASP's mean charges of an element differed by 0.01 e in the median, and by about 0.3 e at most, in perchlorates, where our DFT code's match a calculation with all the electrons."}, "notes": ["Sites are numbered by element in the order of the structure's list, and are given only where an element's atoms differ by 0.05 e or more.", "A Bader charge is not an oxidation state: in a salt it's usually smaller, and in an alloy it also counts how the atoms share the space.", "Our own script averages the atoms' charges, and gives any maximum of the density on a bond between two like atoms of a non-metal or metalloid to those atoms.", "The values leave out spin–orbit coupling.", "The remaining notes are on the crystal's structure and ground state.", "With spin–orbit coupling a gap in r²SCAN is usually too narrow, so it needn't be nearer the real one than the gap without."], "structure": {"cell": {"a": 5.461, "b": 25.17, "c": 5.511, "beta": 90.11}, "sites": [["Na", "2a", -0.0071, 0, -0.0033], ["Bi", "2a", 0.4833, 0, 0.5235], ["Bi", "4b", 0.0378, 0.3012, 0.5479], ["Bi", "4b", 0.4828, 0.2999, 0.0456], ["Ta", "4b", 0.001, 0.4164, 0.9734], ["Ta", "4b", 0.499, 0.4172, 0.467], ["O", "2a", 0.0787, 0, 0.4396], ["O", "2a", 0.4344, 0, 0.9247], ["O", "4b", 0.0752, 0.344, 0.9467], ["O", "4b", 0.2139, 0.088, 0.1652], ["O", "4b", 0.2223, 0.4341, 0.2345], ["O", "4b", 0.2414, 0.2507, 0.2645], ["O", "4b", 0.2717, 0.2501, 0.7671], ["O", "4b", 0.285, 0.4356, 0.7316], ["O", "4b", 0.3046, 0.0845, 0.6557], ["O", "4b", 0.4345, 0.3439, 0.4617]], "relaxed_in": "r²SCAN", "starting_structure": "a calculated one from the Materials Project"}, "values": {"mean_charges_e": {"Na": 0.89, "Bi": 1.99, "Ta": 3.02, "O": -1.27}, "charges_of_unlike_sites_e": {"O1": -1.34, "O2": -1.34, "O3": -1.24, "O4": -1.28, "O5": -1.29, "O6": -1.24, "O7": -1.23, "O8": -1.3, "O9": -1.3, "O10": -1.24}, "mean_basin_volumes_Å3": {"Na": 8.0, "Bi": 18.4, "Ta": 9.1, "O": 13.4}}, "ground_state": {"method": "r²SCAN", "program": "our DFT code", "energy_above_hull_meV_per_atom": 0, "magnetic_order": "none"}, "notes_on_the_results": {"notes": ["The remaining notes are on the crystal's structure and ground state.", "Without spin–orbit coupling, a wide gap in r²SCAN of an oxide of Bi is typically within about 10% of the measured edge of absorption."]}, "run_times": {"this_property": ["Our DFT code, r²SCAN single point with Bader charges (28 atoms, 100 k-points): 45 s on 16 vCPUs (Intel Xeon)."]}}